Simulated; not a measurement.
{"formula": "Pd2ZrGa", "space_group": "Fm-3m", "property": "relaxed structure and ground state", "method": {"name": "rev-vdW-DF2", "program": "VASP 6.6.1", "in_general": "The crystal is relaxed with density functional theory in VASP, a plane-wave PAW code, using rev-vdW-DF2, a nonlocal van der Waals functional, with spin. DFT starts from a learned potential's guess (PET-MAD or PET-OMat) where that lies near the starting structure, and from the starting structure too where the guess goes far. A few collinear magnetic orders are tried wherever a moment survives, and the relaxation keeps the starting symmetry unless such an order lowers it. All this is at 0 K, for perfectly ordered crystals, without zero-point energy, spin–orbit coupling or a Hubbard U. VASP gives the energies, forces and stresses, and our own optimiser moves the atoms and the cell, with the stress corrected for the finite cutoff."}, "values": {"volume_Å3_per_atom": 16.54, "density_g_per_cm3": 9.38, "formation_energy_eV_per_atom": -0.732, "band_gap_eV": 0.0, "magnetic_order": "none"}, "structure": {"cell": {"a": 6.421}, "sites": [["Pd", "8c", 0.25, 0.25, 0.25], ["Zr", "4a", 0, 0, 0], ["Ga", "4b", 0.5, 0.5, 0.5]], "relaxed_in": "rev-vdW-DF2", "starting_structure": "a calculated one from the Materials Cloud three-dimensional crystals database, as copied in the data set Massive Atomic Diversity", "before_relaxation": {"space_group": "Fm-3m", "cell": {"a": 6.366}, "sites": [["Pd", "8c", 0.25, 0.25, 0.25], ["Zr", "4a", 0, 0, 0], ["Ga", "4b", 0.5, 0.5, 0.5]]}}, "notes_on_the_results": {"notes": ["Relaxed Pd₂ZrGa: space group Fm-3m, 4 atoms in the primitive cell, 16.54 Å³ per atom, 9.38 g/cm³", "Neighbours: Pd has 4 Ga at 2.78 Å, 4 Zr at 2.78 Å and 6 Pd at 3.21 Å. Zr has 8 Pd at 2.78 Å and 6 Ga at 3.21 Å. Ga has 8 Pd at 2.78 Å and 6 Zr at 3.21 Å.", "Formation energy: −0.732 eV per atom, from fcc Pd (space group Fm-3m, ferromagnetic in rev-vdW-DF2, unlike the real metal), hcp Zr (space group P6_3/mmc) and α-Ga (space group Cmce).", "Magnetism: no moments. No lower state came from starting with parallel spins.", "Band gap (rev-vdW-DF2): none, so it is a metal. The density of states at the Fermi level, averaged over about 0.1 eV, is 0.70 per eV per atom."]}, "run_times": {"this_calculation": ["VASP, rev-vdW-DF2 single point, 3 runs (4 atoms, light settings): from 26 s (7×7×7 k-mesh) to 55 s (7×7×7 k-mesh, spin-polarised) on 16 vCPUs (AMD EPYC), summing to 1.9 min.", "The learned potential PET-OMat, finite-difference Hessian to precondition DFT's relaxation, 2 runs (4 atoms): 9 to 18 s each on 4 vCPUs (Intel Xeon).", "VASP, rev-vdW-DF2 relaxation, 2 runs (4 atoms, 3 steps): 69 s (7×7×7 k-mesh) and 2.3 min (12×12×12 k-mesh) on 16 vCPUs (AMD EPYC).", "VASP, rev-vdW-DF2 single point with band energies (4 atoms, 9×9×9 k-mesh, bands at 72 k-points): 48 s on 16 vCPUs (AMD EPYC).", "Together these used 1.7 vCPU-hours."]}}